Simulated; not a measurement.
{"formula": "MgTi4Rh5", "space_group": "P4/mmm", "property": "Bader charges", "method": {"name": "r²SCAN, with Bader's analysis of the density", "program": "our DFT code", "known_error": "In our tests on over 100 crystals, our DFT code's and VASP's mean charges of an element differed by 0.01 e in the median, and by about 0.3 e at most, in perchlorates, where our DFT code's match a calculation with all the electrons."}, "notes": ["Sites are numbered by element in the order of the structure's list, and are given only where an element's atoms differ by 0.05 e or more.", "A Bader charge is not an oxidation state: in a salt it's usually smaller, and in an alloy it also counts how the atoms share the space.", "Our own script averages the atoms' charges, and gives any maximum of the density on a bond between two like atoms of a non-metal or metalloid to those atoms.", "Electrons between the atoms, as in an electride, count as an atom's unless the density has a maximum there."], "structure": {"cell": {"a": 3.126, "c": 15.147}, "sites": [["Mg", "1a", 0, 0, 0], ["Ti", "2g", 0, 0, 0.1996], ["Ti", "2g", 0, 0, 0.4013], ["Rh", "1d", 0.5, 0.5, 0.5], ["Rh", "2h", 0.5, 0.5, 0.1092], ["Rh", "2h", 0.5, 0.5, 0.3026]], "relaxed_in": "r²SCAN", "starting_structure": "a calculated one from the Alexandria database"}, "values": {"mean_charges_e": {"Mg": 1.58, "Ti": 1.48, "Rh": -1.5}, "charges_of_unlike_sites_e": {"Rh1": -1.45, "Rh2": -1.62, "Rh3": -1.4}, "mean_basin_volumes_Å3": {"Mg": 5.4, "Ti": 9.4, "Rh": 21.0}}, "ground_state": {"method": "r²SCAN", "program": "our DFT code", "energy_above_hull_meV_per_atom": 21, "magnetic_order": "none"}, "run_times": {"this_property": ["Our DFT code, r²SCAN single point with Bader charges (10 atoms, 576 k-points): 26 s on 4 vCPUs (AMD EPYC)."]}}